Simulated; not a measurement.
{"formula": "Ba2PaPuO6", "space_group": "P2_1/c", "property": "refractive index and optical absorption", "method": {"name": "r²SCAN by independent particles, moved to HSE06's gap, without excitons, local fields, phonons or spin–orbit coupling", "program": "dft", "known_error": "We have no test on magnets, and in our tests on 54 other crystals with direct gaps over 1.2 eV, it missed the refractive index measured below the gap by 3% on average."}, "notes": ["Spin–orbit coupling, which is left out, splits a partly filled f shell, and may change the gap and this spectrum markedly.", "The onsets share the error of HSE06's gap. We have no test on such magnets, and in our tests on four magnetic dioxides of actinides HSE06 missed the measured gap by 0.3 eV on average.", "Coordinates of k are in the reciprocal axes of the conventional cell.", "The remaining notes are on the crystal's structure and ground state.", "Few compounds of Pa have been made, so a missing competing phase is likelier than usual.", "A partly filled 5f shell has several states in r²SCAN, and a calculation can end in one that is up to 0.1 eV per atom above the lowest, with another gap and another ranking of the magnetic orders.", "r²SCAN puts the filled 5f levels of plutonium too high and the empty ones too low, so the real gap may be much wider than r²SCAN's, as it was by 1.5 to 2 eV in our tests of three dioxides.", "The ground state's two gaps alone don't show whether spin–orbit coupling has inverted the bands.", "With spin–orbit coupling a gap in r²SCAN is usually too narrow, unless the bands are inverted, so it needn't be nearer the real one than the gap without.", "r²SCAN can choose the wrong magnetic order, or give one to a crystal that really has none."], "caution": "Some of these results are doubtful; see the notes after them.", "structure": {"cell": {"a": 6.265, "b": 6.261, "c": 10.85, "beta": 125.24}, "sites": [["Ba", "4e", 0.2416, 0.0251, 0.7507], ["Pa", "2a", 0, 0, 0], ["Pu", "2d", 0.5, 0, 0.5], ["O", "4e", 0.1648, 0.229, 0.4516], ["O", "4e", 0.2268, 0.7134, 0.4571], ["O", "4e", 0.3229, 0.0234, 0.2385]], "relaxed_in": "r²SCAN", "starting_structure": "a guess, made by putting other elements into another crystal's structure, and relaxing or resizing it with learned potentials"}, "values": {"refractive_index_at_long_wavelengths": 2.02, "electronic_permittivity": 4.08, "refractive_index_at_589_nm": 2.08, "refractive_index_at_589_nm_by_polarisation": {"at 19° from c": 2.06, "along b": 2.09, "at 16° from a": 2.1}, "birefringence_at_long_wavelengths": 0.029, "birefringence_at_589_nm": 0.037, "abbe_number": 17, "onset_of_direct_absorption_at_1_per_μm_eV": 2.83, "onset_above_band_gap_eV": 0.08, "onset_of_direct_absorption_at_10_per_μm_eV": 3.51, "direct_absorption_at_589_nm_per_μm": 0, "efficiency_of_an_ideal_solar_cell_0.5_μm_thick_by_direct_absorption_percent": 5.6}, "ground_state": {"method": "r²SCAN", "program": "dft", "energy_above_hull_meV_per_atom": 0, "magnetic_order": "ferromagnetic", "kind_of_order_is_decided_in_this_method": false}, "notes_on_the_results": {"notes": ["Every transition is moved up by 1.91 eV, which makes the least direct gap 2.82 eV, as in HSE06. The band gap in HSE06 is 2.75 eV, and without phonons nothing is absorbed between the two.", "The transition across r²SCAN's least direct gap, at the zone-boundary point k = (0.5, 0, 0), is forbidden or nearly so: its Kane energy 2|p|²/m is under 0.01 eV. No transition at that point up to 3.0 eV higher has a mean Kane energy of 1 eV.", "The polarisations' onsets lie close together: their spread, from where one reaches 1 per μm to where all do, is 0.03 eV.", "Up to 10 eV, the mean ε₂, smoothed by 0.1 eV, has peaks of 1.4 at 3.7 eV, 1.4 at 4.4 eV and 7.0 at 9.4 eV.", "Sunlight (AM1.5G) offers 3.5 mA/cm² above the band gap of 2.75 eV, of which a film 500 nm thick on a mirror, with no reflection at its front, absorbs 2.5 by direct transitions. With only the radiative loss of a perfect absorber with that gap, a film's efficiency would be 5.6%. That is as uncertain as the absorption near the edge.", "The shift exceeds the gap that it corrects, so the strength of the absorption near the edge is uncertain. Where that absorption is strong, the index is uncertain too, even at long wavelengths. In a magnet one shift for all transitions is crude, and those within an ion's own shell, which colour many such crystals, are missing. With Pa and Pu, spin–orbit coupling could lower the edge by anything from almost nothing to about 1.2 eV, and no value from this spectrum is corrected for that. If p, d or f levels of Pa and Pu form a band edge, spin–orbit coupling mixes them, which can brighten a weak or forbidden transition, though not one that parity forbids. r²SCAN misplaces the f levels of Pa and Pu, so the transitions from or to them are unreliable.", "The remaining notes are on the crystal's structure and ground state.", "The ground state's moments on plutonium are the spins alone, without the orbital moments that spin–orbit coupling brings. The real moments on plutonium, and their order, may be quite different, or they may vanish.", "The magnetic order is undecided, since the lowest states are too close to rank with confidence."]}, "run_times": {"this_property": ["HSE06 single point with band energies, 2 runs (20 atoms, 24 k-points, bands at 4 k-points, spin-polarised): 7.4 to 21 min each on 16 vCPUs.", "PBEsol+U single point, 2 runs (20 atoms, 8 k-points, spin-polarised): 50 to 90 s each on 4 vCPUs (Intel Xeon).", "PBEsol+U search for the lowest filling of the orbitals (20 atoms, 8 k-points, spin-polarised, light settings): 2.1 min on 4 vCPUs (Intel Xeon).", "r²SCAN single point with independent-particle optics, 2 runs (20 atoms, 108 k-points, spin-polarised): 2.9 min (1 k-point for the optics, 96 empty bands) and 36 min (138 empty bands, k·p interpolation between the k-points) on 16 vCPUs (Intel Xeon).", "Together these used 18 vCPU-hours."]}}